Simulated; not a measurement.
{"formula": "Cu3MgScSe4", "space_group": "P-43m", "property": "relaxed structure and formation energy", "method": {"name": "r²SCAN", "program": "dft", "known_error": "On compounds other than oxides and halides in our tests, it missed measured formation enthalpies by 0.06 eV per atom and volumes by 1.6% on average. Its competing phases and elements may have used one too. Put on one zero, their energies agreed within 0.13 meV per atom in nine of ten, but about one magnetic run in fifty ended in another state."}, "notes": ["A learned potential took the relaxation's first steps, and DFT finished it. No distortion of lower symmetry was looked for, except any that an order of spins or orbitals brings, so the crystal may be unstable against one.", "The hull is built from a list of measured and predicted phases of these elements, in the same method. Most of those were relaxed by a learned potential and then loosely by DFT, which in a few left the potential's cell as it was.", "In our tests the cohesive energies of 22 transition metals missed by 0.4 eV per atom on average, and a compound carries its elements' errors in proportion.", "Our list of phases has no other structure of this formula, so none was compared.", "The relaxed crystal is itself among the listed phases, one from the Materials Project.", "r²SCAN puts Cu's and Ag's filled d levels too high, so such a compound's gap is typically 0.6 to 1.1 eV too narrow, and can close."], "structure": {"cell": {"a": 5.816}, "sites": [["Cu", "3c", 0, 0.5, 0.5], ["Mg", "1a", 0, 0, 0], ["Sc", "1b", 0.5, 0.5, 0.5], ["Se", "4e", 0.252, 0.252, 0.252]], "relaxed_in": "r²SCAN", "before_relaxation": {"source": "a calculated one from the Alexandria database", "space_group": "P-43m", "cell": {"a": 5.859}, "sites": [["Cu", "3c", 0, 0.5, 0.5], ["Mg", "1a", 0, 0, 0], ["Sc", "1b", 0.5, 0.5, 0.5], ["Se", "4e", 0.2521, 0.2521, 0.2521]]}}, "values": {"formation_energy_eV_per_atom": -0.861, "energy_above_hull_meV_per_atom": 96, "cohesive_energy_eV_per_atom": 3.92, "band_gap_eV": 1.57, "gap_is_direct": true, "least_direct_gap_eV": 1.57, "density_g_per_cm3": 4.86, "volume_Å3_per_atom": 21.86, "magnetic_order": "none", "dimensions_of_bonding": 3, "is_polar": false, "nearest_neighbours_Å": {"Sc–Se": 2.5, "Cu–Se": 2.51, "Mg–Se": 2.54}, "neighbours": {"Cu": "4 Se at 2.51 Å and 2 Sc at 2.91 Å [CuSe₄ tetrahedron]", "Mg": "4 Se at 2.54 Å [MgSe₄ tetrahedron]", "Sc": "4 Se at 2.50 Å and 6 Cu at 2.91 Å [ScSe₄ tetrahedron]", "Se": "1 Sc at 2.50 Å, 3 Cu at 2.51 Å and 1 Mg at 2.54 Å"}, "lowest_mixture_of_other_formulas": [{"formula": "Cu3Se2", "space_group": "P-42_1m", "share_of_atoms": 0.417, "formation_energy_eV_per_atom": -0.191, "structure_is_from": "the Materials Project"}, {"formula": "MgSc2Se4", "space_group": "Fd-3m", "share_of_atoms": 0.389, "formation_energy_eV_per_atom": -1.834, "structure_is_from": "the Materials Project"}, {"formula": "MgSe", "space_group": "P6_3mc", "share_of_atoms": 0.111, "formation_energy_eV_per_atom": -1.473, "structure_is_from": "the Materials Project"}, {"formula": "Cu", "share_of_atoms": 0.083}], "energy_above_that_mixture_meV_per_atom": 96}, "notes_on_the_results": {"notes": ["Through its 4 Se, Cu shares edges with 2 Sc, and corners with 8 Cu (Cu–Se–Cu 110°) and 4 Mg. Through its 4 Se, Mg shares corners with 12 Cu and 4 Sc. Through its 4 Se, Sc shares edges with 6 Cu, and corners with 4 Mg.", "The formation energy is relative to fcc Cu, hcp Mg, hcp Sc (ferromagnetic in r²SCAN, unlike the real metal; the moments lower that metal by about 40 meV per Sc atom) and trigonal Se.", "The MgSe in the mixture lies 11 meV per atom below a measured form, which is in space group Fm-3m (COD 9008673).", "No moments survive from a start with parallel spins.", "The band gap is direct, at Γ."]}, "run_times": {"relaxation_and_ground_state": ["The learned potential PET-MAD, first guess at the structure, which DFT may not use (9 atoms): 10 s on 4 vCPUs (AMD EPYC).", "r²SCAN single point, 2 runs (9 atoms): 12 s (256 k-points) and 13 s (54 k-points, spin-polarised) on 4 vCPUs (AMD EPYC).", "r²SCAN relaxation (9 atoms, 54 k-points, 3 steps): 11 s on 4 vCPUs (AMD EPYC).", "r²SCAN single point with band energies, 2 runs (9 atoms, 54 k-points): 8 s (bands at 2 k-points) and 16 s (bands at 19 k-points) on 4 vCPUs (AMD EPYC).", "Together these used 4.7 vCPU-minutes."]}}